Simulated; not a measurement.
{"material": "amorphous SiO₂/largely crystalline HfO₂ with an oxide layer of 50% Gd and 50% Ti", "family": "dipole layers between amorphous silica and largely crystalline hafnia", "design": {"dopant": "Gd", "codopant": "Ti", "share": 50}, "added_cations_1e14_per_cm2": {"Gd": 3.63, "Ti": 3.63}, "method": "Learned potentials made this structure. NEP89 quenched the two films, and PET-MAD relaxed them, and then, with every mass set to 25 u, melted the middle of the stack at 5000 K, held it at 3200 K for 4.5 ps, cooled it to 1400 K in 9 ps and then to 100 K, and relaxed it. r²SCAN in VASP at 420 eV (PAW, Γ point, dipole correction) then relaxed it for up to 12 steps, towards 0.12 eV/Å. Atoms tagged 0 stayed where the potentials put them, and those tagged 2 moved as one body. A threshold shift is the vacuum step of a blank, which is the same stack with a layer of HfO₂, less this stack's. The learned potential is poor for open 4f shells, so it melted Y in place of Gd, and only the DFT relaxation tells the two apart. There Gd is trivalent, with its 4f electrons held in the core, so their levels are left out of the gap. Our DFT code has no PAW file of Eu, Gd or Yb with 4f in the core, so VASP calculated these cells. The undoped ones are our DFT code's.", "check_against_measurements": "This method missed its check: for six elements, differences between mean shifts were 0.32 V off, where 0.25 was allowed and predicting no change gives 0.44. That supports a large change's direction, and not its size. The other quantities are unchecked. Measured with Gd alone, in other stacks: about −0.35 V from a cap of unknown dose, though +0.11 V without the gate's silicon overlayer (Caraveo-Frescas et al., Applied Physics Letters, 2012). Measured with Ti alone, in other stacks: about +0.25 V for 1 nm of its oxide (Maeng et al., Applied Physics Letters 96, 082905, 2010).", "limits": "There is no silicon channel, gate metal or fixed charge, and the layer was put at the interface by hand. The potentials have no explicit long-range electrostatics. PET-MAD's energies favour large dipoles more than r²SCAN's do, so it probably exaggerates differences between layers. The slab's free faces can set its gap. The melt's height is fixed by an assumed volume for each oxide, which the added thickness mostly repeats.", "note": "This is one small glass. Its step scatters from glass to glass by 0.6 to 1.2 V, depending on the layer, so only the mean of many is a prediction. A state's shares are of its weight inside VASP's PAW spheres, and another division would give other shares.", "zero_of_the_shifts": "The blank only adds HfO₂ to HfO₂, which should shift nothing, yet its vacuum step lies 0.26 ± 0.05 V from that of the stack with no layer, for an unknown cause. So the zero of these shifts is unsure by about that much, and those from the blank were mostly more negative than the measured ones.", "threshold_shift_of_all_cells_V": {"mean": -0.309, "standard_error": 0.072, "cells": 126, "mean_from_the_stack_with_no_layer": -0.04}, "r2SCAN": {"vacuum_step_hafnia_less_silica_eV": 0.219, "slab_gap_eV": 2.391, "highest_filled_state_shares": {"O": 0.93, "Si": 0.0, "Hf": 0.05, "Ti": 0.0, "Gd": 0.02}, "lowest_empty_state_shares": {"O": 0.08, "Si": 0.01, "Hf": 0.01, "Ti": 0.9, "Gd": 0.01}, "threshold_shift_V": -0.967, "largest_force_left_eV_per_angstrom": 0.115, "dopants": {"Gd": {"effective_coordination_number": 5.03, "oxygen_bond_angstrom": 2.248, "share_of_its_oxygens_on_Si": 0.32, "share_of_its_oxygens_on_Hf": 0.74}, "Ti": {"effective_coordination_number": 4.1, "oxygen_bond_angstrom": 1.842, "share_of_its_oxygens_on_Si": 0.69, "share_of_its_oxygens_on_Hf": 0.25}}, "Si_O_Si_bridges": 40, "oxygens_on_one_Si": 15, "O_O_bonds": 0}, "structure_from_the_learned_potentials": {"cell_angstrom": [10.5, 10.5, 29.0], "elements": "O Si Si O Si Si O O O O O O O O Si Si O Si O O Si O Si O O O O O O O O O Si Si Si Si O Si O O O O O O O O O Si Si Si O O Si O Si Si Si O O Si O Si O O O O O O O O Si O O O O Hf O Hf Hf O O Hf O O Hf O O O O O O O O O Hf O O O O Hf Hf O Hf Hf Hf O O Hf O Hf O O Hf Hf Hf O Hf O Hf Hf O Hf O O O O O O O O O O O O Hf O O Hf O O Hf Hf O O O O Ti Gd Gd Gd O O O Ti O Ti O O O O O Ti Gd O O O", "tags": "0011110101001001111010101000011110000011100111111000010001011110000010012121122121112112222211121212122112222122222112121111111221211112222112121111111111111111111111", "positions_angstrom": [[3.792, 8.636, 7.706], [7.759, 6.128, 5.972], [9.986, 1.9, 9.758], [6.308, 5.795, 10.854], [10.412, 8.734, 8.958], [1.593, 10.245, 10.789], [2.529, 9.743, 5.776], [4.183, 4.832, 9.851], [0.84, 8.974, 7.58], [9.856, 7.262, 8.976], [9.82, 1.981, 8.108], [0.315, 0.647, 6.088], [0.933, 8.881, 10.276], [5.934, 2.507, 5.682], [5.158, 8.145, 8.447], [6.352, 0.55, 13.176], [8.301, 3.928, 12.119], [3.382, 0.531, 8.796], [4.789, 0.468, 12.589], [5.305, 6.587, 8.064], [2.763, 8.219, 14.912], [7.894, 6.068, 7.584], [5.516, 4.385, 10.716], [7.062, 10.428, 5.636], [6.277, 0.327, 10.037], [6.581, 5.103, 5.524], [7.075, 1.338, 7.834], [5.059, 8.904, 5.399], [7.426, 7.683, 5.564], [5.154, 8.112, 10.076], [5.859, 6.46, 17.914], [7.64, 8.214, 10.585], [9.491, 4.484, 11.179], [0.003, 4.905, 6.111], [1.467, 10.311, 6.861], [2.9, 5.617, 5.906], [6.392, 8.9, 7.704], [5.436, 4.038, 5.99], [6.964, 7.94, 15.789], [5.029, 3.849, 12.159], [8.673, 1.339, 10.481], [0.161, 3.307, 5.958], [8.515, 2.015, 5.785], [6.154, 3.065, 9.913], [1.988, 10.364, 12.351], [0.799, 1.009, 10.233], [2.901, 1.857, 13.653], [8.184, 2.988, 13.463], [6.146, 1.642, 9.125], [7.073, 1.446, 6.216], [10.377, 5.223, 7.71], [4.625, 1.343, 8.414], [3.629, 8.592, 6.07], [8.732, 5.15, 9.91], [6.535, 8.962, 6.065], [9.963, 1.967, 6.488], [4.356, 5.309, 8.329], [3.882, 4.297, 15.024], [9.2, 5.596, 5.39], [3.311, 0.332, 13.21], [3.138, 10.315, 10.153], [6.33, 7.43, 11.126], [9.234, 9.785, 9.142], [1.372, 5.433, 5.438], [4.016, 4.548, 5.318], [2.956, 5.472, 7.531], [5.168, 4.098, 7.605], [2.117, 0.875, 7.935], [2.486, 7.374, 13.513], [3.246, 7.139, 5.498], [9.157, 5.873, 8.563], [6.797, 2.084, 13.342], [4.203, 7.235, 23.682], [0.927, 5.564, 14.876], [0.705, 10.05, 23.637], [5.953, 10.232, 19.586], [4.248, 8.819, 20.037], [0.705, 3.43, 22.147], [4.205, 8.681, 22.16], [9.231, 1.316, 18.065], [5.957, 4.845, 21.665], [2.413, 5.081, 19.539], [7.692, 3.726, 20.066], [3.034, 9.302, 17.817], [4.204, 3.429, 22.149], [4.021, 7.904, 15.866], [6.065, 1.127, 17.93], [5.957, 10.095, 21.675], [0.704, 4.795, 23.622], [7.702, 10.049, 23.636], [7.707, 4.796, 23.622], [2.455, 4.844, 21.666], [0.912, 0.777, 19.288], [7.647, 0.94, 19.953], [2.408, 9.992, 19.57], [7.702, 1.991, 23.678], [9.13, 6.854, 16.811], [7.702, 7.236, 23.68], [5.815, 9.007, 17.935], [5.954, 6.091, 23.252], [7.563, 7.691, 17.926], [4.202, 1.989, 23.68], [0.705, 8.683, 22.162], [10.028, 8.785, 16.006], [7.641, 2.378, 18.549], [2.455, 2.315, 21.864], [9.455, 7.568, 21.87], [7.704, 8.682, 22.161], [9.453, 10.095, 21.68], [5.936, 5.129, 19.498], [5.954, 7.568, 21.869], [2.454, 10.096, 21.677], [9.454, 6.09, 23.252], [9.453, 0.848, 23.261], [2.454, 6.091, 23.252], [0.661, 8.955, 20.064], [9.544, 5.139, 19.617], [0.704, 1.992, 23.676], [9.48, 10.254, 19.478], [5.954, 0.844, 23.259], [9.254, 3.968, 17.941], [2.374, 4.706, 16.225], [0.678, 3.647, 20.002], [4.224, 3.7, 20.01], [0.707, 6.123, 19.389], [5.99, 3.68, 18.077], [3.658, 1.548, 16.662], [9.453, 2.316, 21.866], [4.208, 10.047, 23.634], [2.399, 4.522, 12.741], [4.205, 4.795, 23.622], [6.254, 10.247, 14.601], [7.855, 6.225, 19.38], [0.805, 3.332, 16.013], [4.144, 7.572, 18.113], [9.455, 4.844, 21.664], [5.952, 2.316, 21.866], [7.703, 3.43, 22.147], [2.455, 7.57, 21.87], [2.712, 6.132, 17.539], [4.361, 2.394, 18.292], [2.454, 0.846, 23.26], [7.636, 8.892, 19.902], [0.704, 7.236, 23.681], [2.576, 3.646, 17.989], [7.439, 10.169, 12.377], [7.889, 10.092, 10.508], [4.731, 10.209, 16.363], [0.712, 1.614, 14.598], [0.553, 2.467, 18.098], [9.514, 2.087, 13.536], [3.206, 9.832, 14.487], [4.073, 0.88, 19.572], [3.746, 3.572, 13.391], [6.223, 7.671, 12.731], [7.201, 8.521, 14.184], [10.443, 5.535, 12.021], [9.097, 9.176, 17.809], [1.355, 8.173, 15.669], [0.132, 0.151, 15.873], [4.103, 6.213, 19.701], [1.349, 5.932, 13.169], [9.443, 4.923, 15.946], [9.02, 8.607, 14.292], [10.38, 3.324, 10.456], [8.06, 3.929, 14.757]]}, "structure_after_r2SCAN": {"cell_angstrom": [10.5, 10.5, 29.0], "elements": "O Si Si O Si Si O O O O O O O O Si Si O Si O O Si O Si O O O O O O O O O Si Si Si Si O Si O O O O O O O O O Si Si Si O O Si O Si Si Si O O Si O Si O O O O O O O O Si O O O O Hf O Hf Hf O O Hf O O Hf O O O O O O O O O Hf O O O O Hf Hf O Hf Hf Hf O O Hf O Hf O O Hf Hf Hf O Hf O Hf Hf O Hf O O O O O O O O O O O O Hf O O Hf O O Hf Hf O O O O Ti Gd Gd Gd O O O Ti O Ti O O O O O Ti Gd O O O", "tags": "0011110101001001111010101000011110000011100111111000010001011110000010012121122121112112222211121212122112222122222112121111111221211112222112121111111111111111111111", "positions_angstrom": [[3.792, 8.636, 7.706], [7.759, 6.128, 5.972], [9.919, 1.841, 9.746], [6.272, 5.739, 10.81], [10.412, 8.71, 8.944], [1.544, 10.197, 10.766], [2.529, 9.743, 5.776], [4.144, 4.8, 9.836], [0.84, 8.974, 7.58], [9.864, 7.24, 8.977], [9.82, 1.981, 8.108], [0.315, 0.647, 6.088], [0.94, 8.823, 10.239], [5.934, 2.507, 5.682], [5.158, 8.145, 8.447], [6.247, 0.343, 13.117], [8.138, 3.75, 12.011], [3.371, 0.564, 8.819], [4.706, 0.185, 12.494], [5.305, 6.587, 8.064], [2.591, 7.88, 14.774], [7.894, 6.068, 7.584], [5.466, 4.334, 10.72], [7.062, 10.428, 5.636], [6.218, 0.256, 10.004], [6.581, 5.103, 5.524], [7.075, 1.338, 7.834], [5.059, 8.904, 5.399], [7.426, 7.683, 5.564], [5.086, 8.085, 10.069], [5.612, 5.993, 17.841], [7.575, 8.127, 10.488], [9.362, 4.375, 11.164], [0.003, 4.905, 6.111], [1.467, 10.311, 6.861], [2.9, 5.617, 5.906], [6.392, 8.9, 7.704], [5.436, 4.038, 5.99], [6.714, 7.649, 15.756], [4.961, 3.794, 12.146], [8.568, 1.293, 10.408], [0.161, 3.307, 5.958], [8.515, 2.015, 5.785], [6.12, 3.026, 9.916], [1.864, 10.27, 12.342], [0.724, 0.946, 10.226], [2.922, 1.605, 13.692], [7.987, 2.827, 13.372], [6.152, 1.609, 9.136], [7.073, 1.446, 6.216], [10.377, 5.223, 7.71], [4.625, 1.343, 8.414], [3.629, 8.592, 6.07], [8.706, 5.107, 9.875], [6.535, 8.962, 6.065], [9.963, 1.967, 6.488], [4.356, 5.309, 8.329], [3.788, 4.018, 14.996], [9.2, 5.596, 5.39], [3.256, 0.093, 13.185], [3.097, 10.345, 10.168], [6.267, 7.368, 11.078], [9.224, 9.752, 9.114], [1.372, 5.433, 5.438], [4.016, 4.548, 5.318], [2.956, 5.472, 7.531], [5.168, 4.098, 7.605], [2.117, 0.875, 7.935], [2.397, 7.044, 13.363], [3.246, 7.139, 5.498], [9.157, 5.873, 8.563], [6.613, 1.9, 13.258], [3.886, 6.648, 23.565], [0.857, 5.26, 14.863], [0.389, 9.462, 23.52], [5.65, 9.716, 19.517], [3.926, 8.248, 19.932], [0.388, 2.842, 22.03], [3.889, 8.094, 22.043], [8.925, 0.818, 18.059], [5.64, 4.257, 21.549], [2.112, 4.54, 19.462], [7.401, 3.187, 19.951], [2.739, 8.774, 17.729], [3.887, 2.841, 22.033], [3.785, 7.484, 15.762], [5.746, 0.634, 17.853], [5.64, 9.507, 21.559], [0.387, 4.208, 23.506], [7.386, 9.461, 23.52], [7.39, 4.208, 23.506], [2.138, 4.256, 21.55], [0.623, 0.237, 19.211], [7.31, 0.41, 19.869], [2.098, 9.443, 19.479], [7.385, 1.404, 23.561], [8.928, 6.542, 16.658], [7.385, 6.648, 23.564], [5.541, 8.502, 17.89], [5.637, 5.504, 23.136], [7.326, 7.225, 17.88], [3.886, 1.402, 23.564], [0.388, 8.095, 22.046], [9.837, 8.508, 16.016], [7.327, 1.846, 18.463], [2.139, 1.727, 21.748], [9.138, 6.981, 21.754], [7.388, 8.095, 22.044], [9.137, 9.508, 21.564], [5.673, 4.621, 19.391], [5.637, 6.981, 21.753], [2.137, 9.508, 21.561], [9.137, 5.502, 23.136], [9.136, 0.26, 23.145], [2.137, 5.503, 23.136], [0.352, 8.409, 19.951], [9.276, 4.519, 19.511], [0.388, 1.404, 23.56], [9.207, 9.767, 19.441], [5.637, 0.256, 23.142], [8.99, 3.441, 17.775], [2.217, 4.264, 16.16], [0.379, 3.076, 19.872], [3.897, 3.132, 19.929], [0.402, 5.546, 19.242], [5.668, 3.177, 17.997], [3.28, 1.054, 16.638], [9.137, 1.729, 21.75], [3.892, 9.46, 23.517], [2.238, 4.141, 12.67], [3.889, 4.207, 23.506], [6.128, 10.042, 14.543], [7.621, 5.664, 19.215], [0.66, 2.937, 15.825], [3.884, 7.073, 18.057], [9.138, 4.256, 21.548], [5.636, 1.728, 21.749], [7.386, 2.843, 22.031], [2.138, 6.982, 21.753], [2.431, 5.696, 17.443], [4.049, 1.884, 18.251], [2.138, 0.258, 23.143], [7.333, 8.335, 19.806], [0.388, 6.648, 23.564], [2.332, 3.188, 17.892], [7.397, 10.054, 12.309], [7.839, 10.007, 10.474], [4.509, 9.76, 16.325], [0.556, 1.213, 14.441], [0.305, 1.856, 17.857], [9.311, 1.913, 13.501], [3.116, 9.478, 14.352], [3.781, 0.314, 19.472], [3.684, 3.344, 13.36], [6.108, 7.591, 12.668], [7.028, 8.317, 14.201], [10.265, 5.391, 12.072], [8.817, 8.758, 17.762], [1.121, 7.973, 15.401], [-0.068, -0.067, 15.962], [3.829, 5.639, 19.578], [1.254, 5.604, 13.149], [9.29, 4.574, 15.867], [8.832, 8.501, 14.322], [10.302, 3.246, 10.467], [7.793, 3.815, 14.613]]}, "run_times": ["melt and quench of 2 cells with the learned potential PET-MAD, 64 runs (166 atoms): 3,699 to 5,642 s each on 4 vCPUs (AMD EPYC).", "r²SCAN relaxation in VASP, 128 runs (166 atoms): 1,316 to 18,866 s each on 16 vCPUs (AMD EPYC, Intel Xeon).", "HSE06 single point in VASP, 4 runs (166 atoms): 1,279 to 2,992 s each on 16 vCPUs (AMD EPYC, Intel Xeon)."]}